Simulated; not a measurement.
{"formula": "RaNH", "space_group": "I4mm", "property": "relaxed structure and formation energy", "method": {"name": "r²SCAN", "program": "dft", "known_error": "On compounds other than oxides and halides in our tests, it missed measured formation enthalpies by 0.06 eV per atom and volumes by 1.6% on average."}, "notes": ["A learned potential took the relaxation's first steps, and DFT finished it. No distortion of lower symmetry was looked for, except any that an order of spins or orbitals brings, so the crystal may be unstable against one.", "The values with spin–orbit coupling rest on a further run, with no atom moved. All the others leave it out.", "The hull is built from a list of measured and predicted phases of these elements, in the same method. Most of those were relaxed by a learned potential and then loosely by DFT, which in a few left the potential's cell as it was.", "The formation energy leaves out zero-point energy, which matters with so much hydrogen, and in our tests those of compounds rich in N–H bonds lay 0.06 to 0.19 eV per atom below their measured enthalpies.", "The formation energy is relative to bcc Ra, N₂ molecules and H₂ molecules.", "Nearly all the compounds of Ra from which the hull is built are copies of like elements' compounds, so a missing competing phase is likelier than usual.", "Radium has no stable isotope, so this crystal is radioactive.", "The gap in r²SCAN is typically 20 to 30% too narrow, by our tests."], "structure": {"cell": {"a": 4.194, "c": 6.555}, "sites": [["Ra", "2a", 0, 0, 0], ["N", "2a", 0, 0, 0.4012], ["H", "2a", 0, 0, 0.5592]], "relaxed_in": "r²SCAN", "before_relaxation": {"source": "a guess, made by putting other elements into another crystal's structure, with its cell estimated from like compounds, by learned potentials and a fit to DFT's volumes", "space_group": "I4mm", "cell": {"a": 4.178, "c": 6.611}, "sites": [["Ra", "2a", 0, 0, 0], ["N", "2a", 0, 0, 0.4003], ["H", "2a", 0, 0, 0.5594]]}}, "values": {"formation_energy_eV_per_atom": -0.603, "energy_above_hull_meV_per_atom": 0, "cohesive_energy_eV_per_atom": 3.47, "band_gap_eV": 1.24, "gap_is_direct": false, "least_direct_gap_eV": 1.8, "density_g_per_cm3": 6.94, "volume_Å3_per_atom": 19.22, "magnetic_order": "none", "formation_energy_with_spin_orbit_eV_per_atom": -0.607, "band_gap_with_spin_orbit_eV": 1.17, "least_direct_gap_with_spin_orbit_eV": 1.76, "dimensions_of_bonding": 3, "is_polar": true, "nearest_neighbours_Å": {"N–H": 1.04, "Ra–N": 2.63}, "neighbours": {"Ra": "5 N (1 at 2.63 and 4 at 3.04 Å) [RaN₅ square pyramid]", "N": "1 H at 1.04 Å and 5 Ra (1 at 2.63 and 4 at 3.04 Å)", "H": "1 N at 1.04 Å"}, "lowest_mixture_of_other_formulas": [{"formula": "RaH2", "space_group": "Pnma", "share_of_atoms": 0.5, "formation_energy_eV_per_atom": -0.536, "structure_is_by_analogy": true}, {"formula": "RaN2", "space_group": "C2/c", "share_of_atoms": 0.5, "formation_energy_eV_per_atom": -0.538, "structure_is_by_analogy": true}], "energy_above_that_mixture_meV_per_atom": -66}, "notes_on_the_results": {"notes": ["Through its 5 N, Ra shares edges with 4 Ra, and corners with 12 Ra (Ra–N–Ra 102 to 155°).", "Another structure of this formula, one built by analogy with a form of SrNH, in space group Pnma, lies 6 meV per atom above the crystal.", "The relaxed crystal is itself among the listed phases, one built by analogy with a form of CaNH.", "No moments survive from a start with parallel spins.", "The band gap is indirect, from the zone-boundary point k = (0.5, 0.5, 0) to Γ. The least direct gap lies at Γ. Here k is in the reciprocal axes of the conventional cell."]}, "run_times": {"relaxation_and_ground_state": ["The learned potential PET-MAD, first guess at the structure, which DFT may not use (3 atoms): 15 s on 4 vCPUs (AMD EPYC).", "r²SCAN single point, 3 runs (3 atoms): from 4 s (5×5×5 k-mesh) to 9 s (200 k-points, spin-polarised) on 4 vCPUs (Intel Xeon), summing to 20 s.", "r²SCAN relaxation (3 atoms, 200 k-points, 7 steps): 20 s on 4 vCPUs (Intel Xeon).", "r²SCAN single point with band energies, 2 runs (3 atoms, 144 k-points): 5 s (bands at 10 k-points) and 8 s (bands at 107 k-points) on 4 vCPUs (Intel Xeon).", "r²SCAN+SOC single point with band energies (3 atoms, 5×5×5 k-mesh, bands at 8 k-points): 11 s on 4 vCPUs (Intel Xeon).", "Together these used 5.3 vCPU-minutes."]}}